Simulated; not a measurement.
{"formula": "ZrTi2Rh4As4", "space_group": "Pm", "property": "plasma frequency and Fermi velocity", "method": {"name": "r²SCAN", "program": "The DFT code and BoltzTraP2 26.3.1", "known_error": "In our tests on 28 metals, its plasma frequencies missed the measured ones by 13% in the median and were mostly too high, most of all in the magnets Fe and FeSn, at 1.7 and 2.6 times the measured."}, "notes": ["BoltzTraP2 interpolated the bands from 319 irreducible k-points. The sums over the Fermi surface are at 300 K, without spin–orbit coupling. The plasma frequency is Drude's, unscreened. All electrons are taken to have one mean free path λ, which isn't calculated. Correlations that make electrons heavier are left out."], "structure": {"cell": {"a": 6.256, "b": 3.934, "c": 7.389, "beta": 90.68}, "sites": [["Zr", "1a", 0, 0, 0], ["Ti", "1b", 0.0681, 0.5, 0.6281], ["Ti", "1b", 0.5547, 0.5, 0.486], ["Rh", "1a", 0.3611, 0, 0.7414], ["Rh", "1a", 0.8771, 0, 0.3728], ["Rh", "1b", 0.1644, 0.5, 0.2592], ["Rh", "1b", 0.6851, 0.5, 0.8612], ["As", "1a", 0.2822, 0, 0.4159], ["As", "1a", 0.7626, 0, 0.6812], ["As", "1b", 0.3068, 0.5, 0.9429], ["As", "1b", 0.7579, 0.5, 0.1906]], "relaxed_in": "r²SCAN", "starting_structure": "a calculated one from the Open Quantum Materials Database"}, "values": {"plasma_frequency_eV": 1.82, "rms_fermi_velocity_1e5_m_per_s": 1.73, "resistivity_times_mean_free_path_1e-16_ohm_m2": 28.0, "lowest_plasma_frequency_eV": 1.33, "highest_plasma_frequency_eV": 2.39, "resistivity_times_mean_free_path_along_best_axis_1e-16_ohm_m2": 17.2, "resistivity_times_mean_free_path_along_worst_axis_1e-16_ohm_m2": 47.8}, "ground_state": {"method": "r²SCAN", "program": "dft", "energy_above_hull_meV_per_atom": 108, "magnetic_order": "none"}, "notes_on_the_results": {"notes": ["The plasma frequency is 2.39 eV along b, 1.58 at 20° from [10−1] and 1.33 at 11° from [101], with a root mean square of 1.82. On their own k-mesh, these sums have 0.70 states per eV and atom at the Fermi level.", "The resistivity times λ is 17.2 × 10⁻¹⁶ Ω m² along b, 35.7 at 15° from [10−1] and 47.8 at 5° from [101], with a harmonic mean of 28.0."]}, "run_times": {"this_property": ["r²SCAN single point with band energies, 3 runs (11 atoms, 240 k-points): from 18 s (bands at 319 k-points) to 49 s (bands at 320 k-points) on 16 vCPUs, summing to 87 s.", "BoltzTraP2, band interpolation and Boltzmann transport, 2 runs (11 atoms, 6 bands): 4 s (120 irreducible k-points) and 4 s (319 irreducible k-points) on 4 vCPUs (AMD EPYC).", "Together these used 24 vCPU-minutes."]}}